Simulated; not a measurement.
{"formula": "Mo2(PO4)(P2O7)", "space_group": "C2", "property": "Bader charges", "method": {"name": "r²SCAN+U (U = 2.7 eV on Mo), with Bader's analysis of the density", "program": "our DFT code", "known_error": "In our tests on over 100 crystals, our DFT code's and VASP's mean charges of an element differed by 0.01 e in the median, and by about 0.3 e at most, in perchlorates, where our DFT code's match a calculation with all the electrons."}, "notes": ["Sites are numbered by element in the order of the structure's list, and are given only where an element's atoms differ by 0.05 e or more.", "A Bader charge is not an oxidation state: in a salt it's usually smaller, and in an alloy it also counts how the atoms share the space.", "Our own script averages the atoms' charges, and gives any maximum of the density on a bond between two like atoms of a non-metal or metalloid to those atoms.", "The remaining notes are on the crystal's structure and ground state.", "The gap in r²SCAN+U may be too narrow, but a U on Mo or W can also open a gap in a crystal that is really a metal.", "r²SCAN+U can choose the wrong magnetic order, or give one to a crystal that really has none."], "caution": "The crystal's structure or ground state is in some doubt; see the notes after the results.", "values": {"mean_charges_e": {"Mo": 2.31, "P": 3.9, "O": -1.48}, "charges_of_unlike_sites_e": {"Mo1": 2.49, "Mo2": 2.14, "O1": -1.6, "O2": -1.6, "O3": -1.48, "O4": -1.5, "O5": -1.41, "O6": -1.5, "O7": -1.39, "O8": -1.48, "O9": -1.46, "O10": -1.49, "O11": -1.5, "O12": -1.5}, "mean_basin_volumes_Å3": {"Mo": 11.7, "P": 2.8, "O": 15.6}}, "structure": {"cell": {"a": 11.88, "b": 8.754, "c": 9.089, "beta": 113.79}, "sites": [["Mo", "4c", 0.1223, 0, 0.2877], ["Mo", "4c", 0.1283, 0.5206, 0.7887], ["P", "2a", 0, 0.7222, 0], ["P", "2b", 0, 0.8007, 0.5], ["P", "4c", 0.1077, 0.3246, 0.4596], ["P", "4c", 0.1085, 0.2012, 0.9653], ["O", "2a", 0, 0.2792, 0], ["O", "2b", 0, 0.2496, 0.5], ["O", "4c", 0.0498, 0.0934, 0.8242], ["O", "4c", 0.0498, 0.4322, 0.3206], ["O", "4c", 0.0757, 0.8259, 0.1448], ["O", "4c", 0.0804, 0.7106, 0.6449], ["O", "4c", 0.0866, 0.9056, 0.4543], ["O", "4c", 0.0904, 0.6268, 0.9619], ["O", "4c", 0.1765, 0.1928, 0.4256], ["O", "4c", 0.1824, 0.1082, 0.1214], ["O", "4c", 0.1845, 0.3253, 0.9399], ["O", "4c", 0.1911, 0.409, 0.6151]], "relaxed_in": "r²SCAN+U (U = 2.7 eV on Mo)", "starting_structure": "a calculated one from the Materials Project"}, "ground_state": {"method": "r²SCAN+U", "program": "our DFT code", "energy_above_hull_meV_per_atom": 20, "magnetic_order": "antiferromagnetic"}, "notes_on_the_results": {"notes": ["The basins leave out 6% of the cell, where the density is under 0.001 electrons per bohr³.", "The remaining notes are on the crystal's structure and ground state.", "A U works against bonds between atoms of Mo or W, and favours moments in their place: in our tests with r²SCAN, it removed the pairs of MoO₂'s measured structure, and took the real La₂Mo₂O₇ from 9 to 67 meV per atom above the hull. Here such atoms have moments and lie near enough to bond, so those moments, the structure and any gap may be false, and the crystal may seem more stable than it is."]}, "run_times": {"this_property": ["Our DFT code, r²SCAN+U single point with Bader charges (64 atoms, 64 k-points, spin-polarised): 6.1 min on 16 vCPUs (AMD EPYC)."]}}